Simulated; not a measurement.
{"formula": "C6H12MnO14P2", "space_group": "P-1", "property": "relaxed structure and formation energy", "method": {"name": "r²SCAN+U+rVV10 (U = 1.7 eV on Mn)", "program": "dft", "known_error": "On molecular and organic crystals with hydrogen in our tests, none with a Hubbard U, it put 14 formation energies 0.1 eV per atom below their measured enthalpies, and made volumes 5% too small, on average. Its competing phases and elements may have used any of our builds. Put on one zero, their energies agreed within 0.13 meV per atom in nine of ten, but about one magnetic run in fifty ended in another state."}, "notes": ["The hull is built from a list of measured and predicted phases of these elements, in the same method. Most of those were relaxed by a learned potential and then loosely by DFT, which in a few left the potential's cell as it was.", "The energies of the metals with a U, and of O₂, F₂ and Cl₂, each have a shift that is fitted to measured formation enthalpies.", "The formation energy leaves out zero-point energy, which matters with so much hydrogen.", "An organic compound can lie far above the hull and still keep, since its bonds change only over high barriers.", "The groups are judged by their atoms' distances, and leave out bonds to metals.", "A label such as H1 counts that element's sites, in the structure's order.", "Our list of phases has no other structure of this formula, so none was compared.", "In our tests on oxides of divalent Mn or Ni, the gap in r²SCAN with a U was mostly too narrow, by up to 1.8 eV.", "r²SCAN+U+rVV10 can choose the wrong magnetic order, or give one to a crystal that really has none."], "caution": "Some of these results are doubtful; see the notes after them.", "values": {"formation_energy_eV_per_atom": -1.183, "energy_above_hull_meV_per_atom": 132, "band_gap_eV": 2.67, "gap_is_direct": false, "least_direct_gap_eV": 2.69, "density_g_per_cm3": 2.18, "volume_Å3_per_atom": 9.25, "magnetic_order": "ferromagnetic", "kind_of_order_is_decided_in_this_method": false, "net_moment_μB_per_formula_unit": 5.0, "covalent_groups_of_non_metals_per_formula_unit": {"C3H4O6P": 2, "H2O": 2}, "dimensions_of_bonding": 1, "is_polar": false, "nearest_neighbours_Å": {"H–O": 0.97, "H–C": 1.08, "C–O": 1.24, "C–C": 1.33, "P–O": 1.48, "Mn–O": 2.1}, "neighbours": {"Mn": "6 O (2 at 2.10, 2 at 2.16 and 2 at 2.29 Å) [MnO₆ octahedron, angles 86 to 94°]", "H1 and H2": "1 C at 1.08 Å", "H3": "1 O at 0.97 Å, facing 1 O at 2.24 Å (O–H···O 153°)", "H4, H5 and H6": "1 O at 1.00 to 1.01 Å, facing 1 O at 1.58 to 1.68 Å (O–H···O 174 to 179°)", "C1": "2 C at 1.33 and 1.48 Å and 1 O at 1.37 Å", "C2": "2 H at 1.08 Å (118° apart) and 1 C at 1.33 Å", "C3": "2 O at 1.24 and 1.30 Å (124° apart) and 1 C at 1.48 Å", "P": "4 O at 1.48 to 1.63 Å", "O1": "1 C at 1.37 Å and 1 P at 1.63 Å (C–O–P 123°)", "O2 and O3": "1 P at 1.48 to 1.51 Å and 1 Mn at 2.10 to 2.16 Å (P–O–Mn 131 to 173°)", "O4": "2 H at 0.97 and 1.00 Å (106° apart) and 1 Mn at 2.29 Å", "O5": "1 C at 1.24 Å", "O6": "1 H at 1.01 Å and 1 C at 1.30 Å", "O7": "1 H at 1.00 Å and 1 P at 1.57 Å"}, "lowest_mixture_of_other_formulas": [{"formula": "Mn(H2PO4)2·2H2O", "space_group": "P2_1/c", "share_of_atoms": 0.6, "formation_energy_eV_per_atom": -1.679, "structure_is_from": "the Materials Project"}, {"formula": "H2O", "space_group": "R-3", "share_of_atoms": 0.171, "formation_energy_eV_per_atom": -1.085, "structure_is_from": "the Materials Project"}, {"formula": "C", "share_of_atoms": 0.143}, {"formula": "CO2", "space_group": "Pa-3", "share_of_atoms": 0.086, "formation_energy_eV_per_atom": -1.419, "structure_is_from": "the Materials Project"}], "energy_above_that_mixture_meV_per_atom": 132}, "measured": ["Measured at an unlisted temperature: a = 5.277 Å, b = 5.443 Å, c = 12.090 Å, α = 83.74°, β = 86.35° and γ = 85.96° (Lis, Acta Crystallographica C, 1992; COD 2000996). The relaxed volume is 5.9% smaller. In the measured cell, the relaxed fractional coordinates put every atom but H within 0.15 Å of its measured place, and every H within 0.30 Å. A measured place of H is often rough, above all where it was found with X-rays, which hardly see H and put it too near the atom that it is bonded to.", "Measured: volume 9.82 Å³/atom (diffraction)."], "structure": {"cell": {"a": 5.222, "b": 5.422, "c": 11.547, "alpha": 83.24, "beta": 87.37, "gamma": 85.91}, "sites": [["Mn", "1a", 0, 0, 0], ["H", "2i", -0.0074, 0.9456, 0.3948], ["H", "2i", 0.2537, 0.0189, 0.2847], ["H", "2i", 0.2404, 0.1786, 0.7821], ["H", "2i", 0.3988, 0.7876, 0.8269], ["H", "2i", 0.4451, 0.1478, 0.8794], ["H", "2i", 0.4898, 0.7134, 0.4881], ["C", "2i", 0.007, 0.6827, 0.6743], ["C", "2i", 0.0874, 0.0814, 0.3352], ["C", "2i", 0.2322, 0.5993, 0.6025], ["P", "2i", 0.2675, 0.4738, 0.138], ["O", "2i", 0.0848, 0.5122, 0.2536], ["O", "2i", 0.1644, 0.2846, 0.0732], ["O", "2i", 0.2853, 0.7373, 0.0817], ["O", "2i", 0.2979, 0.069, 0.8502], ["O", "2i", 0.2969, 0.3757, 0.6017], ["O", "2i", 0.3479, 0.7795, 0.5413], ["O", "2i", 0.4624, 0.6154, 0.8123]], "relaxed_in": "r²SCAN+U+rVV10 (U = 1.7 eV on Mn)", "before_relaxation": {"source": "a measured one from the Crystallography Open Database", "space_group": "P-1", "cell": {"a": 5.277, "b": 5.443, "c": 12.09, "alpha": 83.74, "beta": 86.35, "gamma": 85.96}, "sites": [["Mn", "1a", 0, 0, 0], ["H", "2i", 0.012, 0.948, 0.394], ["H", "2i", 0.224, 0.02, 0.274], ["H", "2i", 0.231, 0.167, 0.796], ["H", "2i", 0.401, 0.765, 0.832], ["H", "2i", 0.415, 0.156, 0.9], ["H", "2i", 0.482, 0.716, 0.491], ["C", "2i", 0.0164, 0.679, 0.678], ["C", "2i", 0.0802, 0.0901, 0.3322], ["C", "2i", 0.2324, 0.594, 0.6035], ["P", "2i", 0.2485, 0.4731, 0.1376], ["O", "2i", 0.0632, 0.5134, 0.2469], ["O", "2i", 0.1566, 0.2783, 0.0774], ["O", "2i", 0.2646, 0.7313, 0.082], ["O", "2i", 0.3048, 0.0676, 0.8585], ["O", "2i", 0.3057, 0.3705, 0.6086], ["O", "2i", 0.3358, 0.7664, 0.5379], ["O", "2i", 0.4866, 0.6097, 0.8139]]}}, "notes_on_the_results": {"notes": ["DFT reaches this structure both by itself and after a learned potential has taken the relaxation's first steps. No distortion of lower symmetry was looked for, except any that an order of spins or orbitals brings, so the crystal may be unstable against one.", "Another state ties with parallel spins, which are shown by convention.", "The lowest orders that were compared lie within 1 meV per magnetic atom of each other, so in this method the crystal would order only below about 10 K, if at all, unless other pairs of spins couple more strongly.", "Its volume ends 6% smaller than in the measured structure from which it began. The calculation leaves out thermal and zero-point expansion.", "Through its 6 O, Mn shares corners with 4 P. Through its 4 O, P shares corners with 2 Mn. That count leaves out C.", "The strongest bonds, judged by their lengths, form chains, and the shortest contact between those is H–O at 1.58 Å. Between atoms other than H it is O–O at 2.59 Å.", "The formation energy is relative to Mn's fitted energy, H₂ molecules, graphite, black P (measured enthalpies usually start from red P or else from white P, which lies higher) and O₂'s fitted energy.", "The relaxed crystal is itself among the listed phases, and the Materials Project or the COD lists a sample in its space group.", "The magnetic order is undecided, since the lowest states are too close to rank with confidence.", "Occupations of the d shells' natural orbitals, out of 1 for each spin, with U = 1.7 eV on Mn: Mn, majority 1.00 × 3, 0.99 × 2 and minority 0.08, 0.07, 0.03, 0.02, 0.01.", "The band gap runs from the top of the valence bands at Γ in the majority spin to the bottom of the conduction bands at the zone-boundary point k = (0.5, 0, 0) in the other. The least direct gap within one spin lies at the zone-boundary point k = (0.5, 0, 0). Here k is in the reciprocal axes of the conventional cell."]}, "run_times": {"relaxation_and_ground_state": ["The learned potential PET-OMat, first guess at the structure, which DFT may not use (35 atoms): 23 s on 4 vCPUs (AMD EPYC).", "r²SCAN+U+rVV10 single point, 13 runs (spin-polarised): from 11 s (35 atoms, 32 k-points) to 45 s (70 atoms, 18 k-points, light settings) on 16 vCPUs (AMD EPYC), summing to 3.7 min.", "r²SCAN+U+rVV10 relaxation, 5 runs (spin-polarised): from 16 s (35 atoms, 32 k-points, 2 steps) to 58 s (70 atoms, 64 k-points, 2 steps) on 16 vCPUs (AMD EPYC), summing to 3.1 min.", "r²SCAN+U+rVV10 single point with band energies, 2 runs (35 atoms, 128 k-points, spin-polarised): 29 s (bands at 14 k-points) and 55 s (bands at 133 k-points) on 16 vCPUs (AMD EPYC).", "Together these used 2.2 vCPU-hours."]}}